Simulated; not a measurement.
{"series": "S in place of O at the dislocations of ZnO", "what_changes": "the dislocation", "about": "These values are gathered from the members' own records, and the series may have further members that aren't given here. A pair of members is compared in the methods that have both. The methods disagree on it if two put it in opposite orders, each by more than any stated margin, and it's otherwise too close to tell if one is within that margin. Signs are counted likewise. A percentage is null where the mean size is within the margin. Agreement between methods doesn't show that they're right.", "quantities": [{"quantity": "the binding energy at the best place found, with the Fermi level at mid-gap unless a note says otherwise, in eV (positive for attraction)", "methods_and_checks": ["Plane-wave PAW DFT, on periodic arrays of dislocations 1 to 4 nm apart. r²SCAN relaxed the structures, and the other methods are single points. This kind of calculation missed its small check against measurements. In Si, r²SCAN binds neutral O 44% and neutral B 90% more strongly than measured, and neutral Au 53% more weakly, though measurements average over sites. A weaker check of sites, mostly against images of nitride alloys, passed with 9 of 10: in eight cases in GaN, AlN and diamond (four from one experiment) r²SCAN puts the solute on the observed side of the core, as its size alone would, and in GaN it picks the dislocation that gathers more Al, but not the one that gathers more Mg. Binding energies in other hosts, and the charge levels, are unchecked."], "members": [{"member": "perfect basal screw dislocation (shuffle set)", "r²SCAN": 0.45, "HSE06": 0.54, "dielectric-dependent r²SCAN hybrid": 0.54}, {"member": "threading edge (a-type) dislocation (8 ring)", "r²SCAN": 1.3, "HSE06": 1.42, "dielectric-dependent r²SCAN hybrid": 1.47}, {"member": "threading screw (c-type) dislocation", "note": "Its charge is +2 at the core and 0 in the perfect crystal.", "r²SCAN": 0.96, "HSE06": 1.62, "dielectric-dependent r²SCAN hybrid": 1.47}, {"member": "threading mixed (a+c) dislocation", "note": "Its record lists doubts.", "r²SCAN": 0.83, "HSE06": 0.91, "dielectric-dependent r²SCAN hybrid": 0.96}], "agreement": {"margin": 0.03, "all methods": {"on_each_member's_sign": {"agree": 4, "disagree": 0}, "on_each_pair's_order": {"agree": 5, "disagree": 1}}, "HSE06 against r²SCAN": {"on_each_member's_sign": {"agree": 4, "disagree": 0}, "on_each_pair's_order": {"agree": 5, "disagree": 1}, "mean_difference": 0.238, "mean_absolute_difference_as_percent_of_the_mean_size": 26.8, "mean_absolute_difference_in_changes_between_members_as_percent_of_their_mean_size": 66.0}, "dielectric-dependent r²SCAN hybrid against r²SCAN": {"on_each_member's_sign": {"agree": 4, "disagree": 0}, "on_each_pair's_order": {"agree": 5, "disagree": 0, "too_close_to_tell": 1}, "mean_difference": 0.225, "mean_absolute_difference_as_percent_of_the_mean_size": 25.4, "mean_absolute_difference_in_changes_between_members_as_percent_of_their_mean_size": 48.5}}}]}